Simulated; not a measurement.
{"formula": "La5Ni2Au5", "space_group": "C2/m", "property": "optical response and colour of a metal", "method": {"name": "r²SCAN", "program": "dft", "known_error": "In our tests on 21 metals, its reflectance near 633 nm missed the measured one by 4 percentage points in the median, but by 19 to 28 in copper, TiN and AuAl₂, and in an earlier test by 38 in VN."}, "notes": ["The spectrum is that of independent particles, without local fields or spin–orbit coupling. The free electrons' damping isn't calculated, but taken as 0.1 eV. The transitions between bands are smeared by 0.1 eV, and their lifetimes, which would smooth peaks and dips, are left out.", "A reflectance is a flat surface's at normal incidence, and the colour is that of its mirror reflection in daylight. They and ε are means over polarisations. The film is free-standing and has that mean ε, and the sunlight is AM1.5G. The sphere is far smaller than the wavelength, and a value for a range is a mean over photon energy.", "r²SCAN puts the filled d bands of Au too high, so any transitions from them begin too low, in a true metal by some tenths of an eV. r²SCAN misplaces the f levels of La, so the transitions from or to them are unreliable.", "The lowest plasmon is taken as the first energy at which ε₁ rises through zero with an ε₂ under 2, or under 5 if that zero is sharp. The strongest peak of energy loss can lie far higher. Over 8 eV ε₁ often grazes zero, so the plasmon can be many eV wide, and another zero could have counted. Its energy hasn't been tested against measurement."], "structure": {"cell": {"a": 16.739, "b": 4.026, "c": 11.945, "beta": 132.66}, "sites": [["La", "2a", 0, 0, 0], ["La", "4i", 0.1034, 0, 0.4049], ["La", "4i", 0.1949, 0, 0.8116], ["Ni", "4i", 0.3726, 0, 0.7476], ["Au", "2d", 0, 0.5, 0.5], ["Au", "4i", 0.2526, 0, 0.3246], ["Au", "4i", 0.4252, 0, 0.1363]], "relaxed_in": "r²SCAN", "starting_structure": "a calculated one from the Alexandria database"}, "values": {"unscreened_plasma_energy_of_free_electrons_eV": 3.06, "least_unscreened_plasma_energy_over_polarisations_eV": 2.44, "polarisation_of_plasmon_and_onset": "in the direction in which the crystal conducts best", "lowest_plasmon_eV": 11.55, "interband_onset_eV": null, "reflectance_percent": {"450 nm": 54, "550 nm": 56, "633 nm": 58, "650 nm": 59}, "permittivity_at_633_nm": {"ε1": -5.8, "ε2": 16}, "interband_ε2": {"0.5 eV": 84, "0.75 eV": 46, "1 eV": 36, "1.25 eV": 29, "1.5 eV": 23, "2 eV": 16, "3 eV": 7.7, "5 eV": 6.4}, "plasmonic_quality_−ε1/ε2_at_633_nm": 0.35, "colour_CIELAB": {"L*": 80, "a*": 1, "b*": 2, "C*": 3}, "sunlight_absorbed_by_an_opaque_piece_percent": 39, "daylight_through_a_10_nm_film_percent": 30, "width_of_hyperbolic_range_eV": 0.0, "absorption_of_a_small_sphere_in_water_um2_per_um3": {"400 to 700 nm": 23, "700 to 1350 nm": 5.6}, "mean_interband_ε2_from_800_to_2500_nm": 39}, "ground_state": {"method": "r²SCAN", "program": "dft", "energy_above_hull_meV_per_atom": 43, "magnetic_order": "none"}, "notes_on_the_results": {"notes": ["The free electrons' plasma energy is 3.06 eV (3.6 along b, 3.0 at 18° from c and 2.4 at 61° from a). The plasmon is given for light polarised in the direction in which the crystal conducts best. That polarisation's ε₁ first rises through zero at 3.79 eV, but with an ε₂ of 6.0 that is too damped to count as a plasmon. The lowest zero that is sharp, or has little loss, is the plasmon at 11.55 eV.", "For light polarised in the direction in which the crystal conducts best, the ε₂ of the transitions between bands is already over 1 at 0.3 eV, the lowest energy that is looked at, so no onset is given. A clear window, in which it stays under 1 just above the plasmon, is looked for only where the plasmon lies under 5 eV.", "At 633 nm, depending on the polarisation, the reflectance runs from 56 to 61%, a contrast of 5 points.", "The absorption of a small sphere of it in water has no strong, clear peak between 0.5 and 5 eV, but rises to 56 μm² per μm³ by 5 eV. The sphere's plasmon needs ε₁ near −3.5 and a small ε₂.", "From 3.44 eV to 4.64 eV, ε₁ is negative for one polarisation and positive for another, and that is the widest of several such stretches. But to count as hyperbolic it has to be larger in size than ε₂ in both, and no such range is 0.05 eV wide. Within that stretch it comes nearest at 3.64 eV, where ε is −1.5 + 6.1i at 27° from a and 1.2 + 6.8i at 15° from c."]}, "run_times": {"this_property": ["r²SCAN single point with independent-particle optics (12 atoms, 216 k-points, 108-point k-mesh for the optics, 248 bands, k·p interpolation between the k-points): 74 s on 16 vCPUs (AMD EPYC)."]}}